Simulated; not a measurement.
{"step": "ScHI2* → ScI2* + H*", "face": "Al₃Sc(111)", "about": "Part of a network of reactions for the thermal atomic layer deposition of Al3Sc on itself. The slab was cut from the crystal at rev-vdW-DF2's lattice (a = 4.094 Å), and is 7.3 Å thick, with its lowest 50% of atoms held and Al and Sc outermost. In rev-vdW-DF2 it had the lowest surface energy of 9 endings of 5 low-index faces that aren't polar, each in its smallest cell, at chemical potentials midway between those of the film's equilibria with its two neighbouring solids. In rev-vdW-DF2's tests of this slab with Cl, CO and an adatom, a finer k-mesh than the energies' moved an energy of adsorption by up to 0.03 eV (2.3%), a wider cell (where the site was the same) by 0.04 eV (2.8%), and more held layers by 0.11 eV (7.6%), where the percentages are of those energies' mean size.", "method": "Plane-wave PAW DFT in our DFT code. rev-vdW-DF2 made the structures and vibrations, from starts that learned potentials proposed, and r²SCAN+rVV10, optB88-vdW and RPBE are single points on those structures. optB88-vdW is close kin to rev-vdW-DF2, so their agreement shows little, and RPBE has no dispersion, so it binds large fragments too weakly. A star marks what is adsorbed. Each fragment is alone in its cell on a clean face, where a film that grows is crowded and rough. Energies are electronic, with no zero-point energy unless they say so. The slab is Al48Sc16, with its lowest 32 atoms held, in a cell of 1.16 nm² by 22.5 Å, with a dipole correction. Its k-mesh is 2×2 shifted for structures and 3×3 shifted for energies, which are extrapolated from a Gaussian smearing of 0.2 eV. Each energy had a search for lower electronic states. rev-vdW-DF2's also tested for a magnet, and the other methods have spin only where it found one. Wavenumbers are with the slab held still, so by the reduced mass the stretch of a bond to one of its atoms is too low, by up to about half where that atom is much the lighter. Reactants and products are each at their lowest found, and apart, from runs that aren't among those timed here. Atoms count as bonded within 1.22 times the sum of their covalent radii plus 0.1 Å, and hollows of different stacking aren't told apart.", "search": "The learned potential PET-MAD began 18 scans and 40 guesses with the bonds half made, and refined the lowest, which it also tried at 24 other places. Another learned potential climbed from 32 copies of the lowest tops. DFT tried 4 of the lowest paths, and a lower one may exist. Moves between sites and conformers are taken to be faster than the step. One calculator jumped between all these structures, which is the likely cause of any warning on its trajectory's energy.", "known_errors": ["Against 15 barriers of small molecules on Ru, Rh, Ir and NiAl, derived from measurements (three are those of functionals that match molecular beams, one of them RPBE), the mean absolute error was 0.41 eV (46% of the mean size) in rev-vdW-DF2, 0.50 (55%) in r²SCAN+rVV10, 0.35 (39%) in optB88-vdW and 0.16 (18%) in RPBE. On average rev-vdW-DF2 put the 7 from the gas 0.56 eV (77%) too low, the 5 splittings on the surface 0.29 eV (31%) too low and the 3 recombinations 0.28 eV (22%) too high. In rev-vdW-DF2, 29 differences between them of over 0.2 eV (0.87 on average) were 58% off, and 86% had the right sign. So rev-vdW-DF2 missed our pass mark (0.2 eV and 25%, with differences under 50% off and 85% right in sign). RPBE met it. Trends between faces are barely tested. No measured case had a halogen, a precursor or a large ligand, or was on Mo or a silicide.", "In all 26 whole reactions that were checked against tabulated enthalpies (of metal halides, carbonyls and RuO₄), all four methods put the way from the gaseous precursor to the film too far uphill, by a mean 1.6 to 1.9 eV a molecule (47% to 57% of the mean size). Their spread doesn't show this error, and how it's shared among the steps is unknown.", "A random 162 steps were searched again on PET-MAD alone, about three times as hard and from another seed. In rev-vdW-DF2 its top was over 0.1 eV lower (about 14% of a typical barrier) in 24, and that much higher in 11. Only 10 of the lower ones were converged saddles that lead to the products, and those were at most 0.5 eV lower.", "As a test of the program alone, VASP made r²SCAN+rVV10 single points on the same structures for 1099 steps of smaller fragments without spin. Its barriers differed from our DFT code's by a mean 0.004 eV (0.6% of their mean size), and by at most 0.03."], "outcome": "The top is a saddle that was converged on DFT's forces, with a negative curvature along its mode. DFT relaxations from its two sides gave the structures before and after it. Those could stop at 0.05 eV/Å, so either may be a shelf and no true minimum.", "top_above_the_reactants_eV": {"rev-vdW-DF2": 0.18, "r²SCAN+rVV10": 0.19, "optB88-vdW": 0.2, "RPBE": 0.13, "range": "0.07 eV, 40% of their mean size (0.02 eV without RPBE)"}, "reaction_energy_eV": {"rev-vdW-DF2": -0.06, "r²SCAN+rVV10": -0.11, "optB88-vdW": -0.05, "RPBE": -0.12, "range": "0.07 eV, of values near zero (0.06 eV without RPBE)", "signs": "agree"}, "rates": {"about": "By transition-state theory, at kT/h over the highest in free energy of the top and the two sides, with no tunnelling, diffusion or count of equivalent paths. Where two fragments meet, a constant is per site, and is to be multiplied by both coverages. The adsorbate's atoms vibrate harmonically on a rigid slab, with imaginary modes and those under 50 cm⁻¹ raised to that, which understates the entropy of what is loosely bound.", "°C": [200, 300, 400], "forward": {"rev-vdW-DF2_zero_point_change_to_the_top_eV": -0.03, "rev-vdW-DF2_prefactor_over_the_top_at_300_°C_per_s": "1.0e+13", "log10_rate_constant_per_s": {"rev-vdW-DF2": [11.3, 11.7, 11.9], "r²SCAN+rVV10": [11.3, 11.6, 11.8], "optB88-vdW": [11.1, 11.5, 11.8], "RPBE": [11.9, 12.1, 12.3], "range": [0.8, 0.6, 0.5], "range_without_RPBE": [0.2, 0.2, 0.1]}}, "backward": {"rev-vdW-DF2_zero_point_change_to_the_top_eV": -0.04, "rev-vdW-DF2_prefactor_over_the_top_at_300_°C_per_s": "1.1e+13", "log10_rate_constant_per_s": {"rev-vdW-DF2": [10.8, 11.3, 11.6], "r²SCAN+rVV10": [10.2, 10.8, 11.1], "optB88-vdW": [10.7, 11.2, 11.5], "RPBE": [10.7, 11.1, 11.5], "range": [0.6, 0.5, 0.5], "range_without_RPBE": [0.6, 0.5, 0.5]}}}, "in_rev-vdW-DF2": {"apart": {"ScHI2*": "Sc to 3 Al; H to 1 Al and 1 Sc; I to 1 Sc (×2)", "ScI2*": "Sc to 3 Al; I to 1 Sc (×2)", "H*": "H to 2 Al and 1 Sc"}, "along_the_path": {"before": {"eV_against_the_top_on_the_structures_mesh": -0.08, "parting_Sc1–H2_Å": 2.14, "bonded": "Sc to 3 Al; H to 1 Al and 1 Sc; I to 1 Sc (×2)"}, "top": {"eV_against_the_top_on_the_structures_mesh": 0.0, "parting_Sc1–H2_Å": 2.76, "bonded": "Sc to 3 Al; H to 1 Al and 1 Sc; I to 1 Sc (×2)"}, "after": {"eV_against_the_top_on_the_structures_mesh": -0.13, "parting_Sc1–H2_Å": 3.6, "bonded": "Sc to 3 Al; H to 2 Al and 1 Sc; I to 1 Sc (×2)"}}, "at_the_top": {"bonds_to_the_slab_Å": {"Sc1–Al(s)": [2.76, 2.86, 2.86], "H2–Al(s)": [1.83], "H2–Sc(s)": [2.08], "I3–Sc(s)": [3.04], "I4–Sc(s)": [3.03]}, "own_bonds_Å": {"Sc1–I3": 2.8, "Sc1–I4": 2.81}, "bader_charge_e": -0.7, "bader_charges_e": {"Sc1": 1.37, "H2": -0.79, "I3": -0.64, "I4": -0.64}, "work_function_eV": {"clean": 4.43, "with_it": 4.39}, "d_band_centre_of_the_bonded_atoms_when_clean_eV": 1.95, "largest_move_of_a_slab_atom_Å": 0.25, "wavenumbers_cm-1": "434i 21 24 43 62 68 78 156 226 231 954 995", "structure_Å": "Sc1 0.00 0.00 2.03; H2 2.58 0.02 1.04; I3 -2.15 1.51 3.00; I4 0.28 -2.64 2.96; Al(s) 0.12 1.81 -0.18; Al(s) 1.55 -0.77 -0.25; Al(s) -1.37 -0.77 -0.24; Sc(s) 2.98 1.70 -0.12; Sc(s) -2.75 1.73 0.02; Sc(s) 0.11 -3.21 -0.01"}}, "run_times": ["a search for a fragment's poses with the learned potential PET-MAD (68 atoms): 359 s on 16 vCPUs (AMD EPYC).", "a search for a step's saddles with the learned potential PET-MAD (68 atoms): 378 s on 16 vCPUs (AMD EPYC).", "rev-vdW-DF2 search for a saddle and its ends in our DFT code, with the learned potential PET-MAD choosing the steps, 2 runs (68 atoms): 302 to 378 s each on 16 vCPUs (AMD EPYC).", "rev-vdW-DF2 relaxation of a slab in our DFT code (64 atoms): 17 s on 16 vCPUs (AMD EPYC).", "rev-vdW-DF2 single point on a slab in our DFT code, with a search for lower electronic states, 3 runs (64 to 68 atoms): 12 to 156 s each on 16 vCPUs (AMD EPYC).", "r²SCAN+rVV10 single point on a slab in our DFT code, with a search for lower electronic states, 2 runs (64 to 68 atoms): 69 to 91 s each on 16 vCPUs (AMD EPYC).", "optB88-vdW single point on a slab in our DFT code, with a search for lower electronic states, 2 runs (64 to 68 atoms): 29 to 33 s each on 16 vCPUs (AMD EPYC).", "RPBE single point on a slab in our DFT code, with a search for lower electronic states, 2 runs (64 to 68 atoms): 22 to 25 s each on 16 vCPUs (AMD EPYC).", "searches for saddles and their ends with a learned potential, and not DFT (68 atoms): 22 s on one shared H100.", "rev-vdW-DF2 force constants of an adsorbate by finite differences in our DFT code (68 atoms): 219 s on 16 vCPUs (AMD EPYC)."]}